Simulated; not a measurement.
{"formula": "ZnBeSe2", "space_group": "P-4m2", "property": "relaxed structure and formation energy", "method": {"name": "r²SCAN", "program": "dft", "known_error": "On compounds other than oxides and halides in our tests, it missed measured formation enthalpies by 0.06 eV per atom and volumes by 1.6% on average. Its competing phases and elements may have used any of our builds. Put on one zero, their energies agreed within 0.13 meV per atom in nine of ten, but about one magnetic run in fifty ended in another state."}, "notes": ["A learned potential took the relaxation's first steps, and DFT finished it. No distortion of lower symmetry was looked for, except any that an order of spins or orbitals brings, so the crystal may be unstable against one.", "The hull is built from a list of measured and predicted phases of these elements, in the same method. Most of those were relaxed by a learned potential and then loosely by DFT, which in a few left the potential's cell as it was.", "The formation energy is relative to hcp Zn, hcp Be and trigonal Se.", "Our list of phases has no other structure of this formula, so none was compared.", "The gap in r²SCAN is typically 20 to 30% too narrow, by our tests."], "values": {"formation_energy_eV_per_atom": -0.868, "energy_above_hull_meV_per_atom": 27, "cohesive_energy_eV_per_atom": 3.45, "band_gap_eV": 3.01, "gap_is_direct": true, "least_direct_gap_eV": 3.01, "density_g_per_cm3": 4.85, "volume_Å3_per_atom": 19.87, "magnetic_order": "none", "dimensions_of_bonding": 3, "is_polar": false, "nearest_neighbours_Å": {"Be–Se": 2.27, "Zn–Se": 2.43}, "neighbours": {"Zn": "4 Se at 2.43 Å [ZnSe₄ tetrahedron, angles 103 to 113°]", "Be": "4 Se at 2.27 Å [BeSe₄ tetrahedron, angles 107 to 114°]", "Se": "2 Be at 2.27 Å and 2 Zn at 2.43 Å"}, "shortest_distances_of_other_pairs_Å": {"Zn–Zn": 3.81, "Be–Be": 3.81, "Zn–Be": 3.84}, "lowest_mixture_of_other_formulas": [{"formula": "BeSe", "space_group": "F-43m", "share_of_atoms": 0.5, "formation_energy_eV_per_atom": -0.939, "structure_is_from": "the Materials Project"}, {"formula": "ZnSe", "space_group": "F-43m", "share_of_atoms": 0.5, "formation_energy_eV_per_atom": -0.851, "structure_is_from": "the Materials Project"}], "energy_above_that_mixture_meV_per_atom": 27}, "structure": {"cell": {"a": 3.812, "c": 5.469}, "sites": [["Zn", "1a", 0, 0, 0], ["Be", "1c", 0.5, 0.5, 0.5], ["Se", "2g", 0, 0.5, 0.275]], "relaxed_in": "r²SCAN", "before_relaxation": {"source": "a calculated one from the Open Quantum Materials Database", "space_group": "P-4m2", "cell": {"a": 3.843, "c": 5.491}, "sites": [["Zn", "1a", 0, 0, 0], ["Be", "1c", 0.5, 0.5, 0.5], ["Se", "2g", 0, 0.5, 0.2773]]}}, "notes_on_the_results": {"notes": ["Through its 4 Se, Zn shares corners with 4 Zn (Zn–Se–Zn 103°) and 8 Be. Through its 4 Se, Be shares corners with 8 Zn and 4 Be (Be–Se–Be 114°).", "No moments survive from a start with parallel spins.", "The band gap is direct, at Γ."]}, "run_times": {"relaxation_and_ground_state": ["The learned potential PET-MAD, first guess at the structure, which DFT may not use (4 atoms): 10 s on 4 vCPUs (Intel Xeon).", "r²SCAN single point, 2 runs (4 atoms): 5 s (108 k-points, spin-polarised) and 6 s (490 k-points) on 4 vCPUs (AMD EPYC).", "r²SCAN relaxation (4 atoms, 108 k-points, 4 steps): 6 s on 4 vCPUs (AMD EPYC).", "r²SCAN single point with band energies, 2 runs (4 atoms, 108 k-points): 4 s (bands at 6 k-points) and 8 s (bands at 88 k-points) on 4 vCPUs (AMD EPYC).", "Together these used 2.6 vCPU-minutes."]}}